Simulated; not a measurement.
{"formula": "ErRhGa", "space_group": "Pnma", "property": "relaxed structure and formation energy", "method": {"name": "r²SCAN", "program": "our DFT code", "known_error": "On compounds of trivalent lanthanides with 4f in the core in our tests, it missed measured volumes by 1.5% and five formation enthalpies by 0.1 eV per atom on average. Its competing phases and elements may have used one too. Put on one zero, their energies agreed within 0.13 meV per atom in nine of ten, but about one magnetic run in fifty ended in another state."}, "notes": ["A learned potential took the relaxation's first steps, and DFT finished it. No distortion of lower symmetry was looked for, except any that an order of spins or orbitals brings, so the crystal may be unstable against one.", "The hull is built from a list of measured and predicted phases of these elements, in the same method. Most of those were relaxed by a learned potential and then loosely by DFT, which in a few left the potential's cell as it was.", "The states at the Fermi level are averaged over about 0.1 eV.", "The formation energy is relative to hcp Er (taken without spin, though weak 5d moments would lower it by about 20 meV per atom), fcc Rh and α-Ga.", "Er is calculated as trivalent, with its 4f electrons held in the core, so their moment and levels are left out. Its PAW file is pslibrary's, regenerated with an added f projector that was set by agreement with VASP.", "Holding 4f in the core leaves false steps in formation energy from one lanthanide to the next. The energy above the hull mostly cancels these steps. A frozen 4f shell overstates the lanthanides' contraction. In our r²SCAN tests against measured cells, insulators' volumes were typically 2% too large with Pr or Nd and 1 to 2% too small with Dy to Tm, against 0.5% too large with Y, La or Lu."], "caution": "Some of these results are doubtful; see the notes after them.", "values": {"formation_energy_eV_per_atom": -0.986, "energy_above_hull_meV_per_atom": 0, "band_gap_eV": 0.0, "states_at_fermi_level_per_eV_per_atom": 0.53, "unenhanced_sommerfeld_coefficient_mJ_per_K2_per_mol_of_atoms": 1.26, "density_g_per_cm3": 10.28, "volume_Å3_per_atom": 18.3, "magnetic_order_without_4f_moments": "none", "dimensions_of_bonding": 3, "is_polar": false, "nearest_neighbours_Å": {"Rh–Ga": 2.58, "Er–Rh": 2.81}, "neighbours": {"Er": "5 Rh (1 at 2.81, 2 at 2.95 and 2 at 2.96 Å), 6 Ga at 3.04 to 3.20 Å and 4 Er (2 at 3.50 and 2 at 3.59 Å)", "Rh": "4 Ga (1 at 2.58, 2 at 2.60 and 1 at 2.61 Å) and 5 Er (1 at 2.81, 2 at 2.95 and 2 at 2.96 Å)", "Ga": "4 Rh (1 at 2.58, 2 at 2.60 and 1 at 2.61 Å), 6 Er at 3.04 to 3.20 Å and 2 Ga at 3.10 Å"}, "shortest_distances_of_other_pairs_Å": {"Rh–Rh": 3.95}, "lowest_mixture_of_other_formulas": [{"formula": "Er2Rh2Ga", "space_group": "Immm", "share_of_atoms": 0.455, "formation_energy_eV_per_atom": -0.986, "structure_is_by_analogy": true}, {"formula": "Er2Rh4Ga3", "space_group": "Cmce", "share_of_atoms": 0.273, "formation_energy_eV_per_atom": -0.938, "structure_is_from": "Alexandria"}, {"formula": "Er3RhGa5", "space_group": "P-62m", "share_of_atoms": 0.273, "formation_energy_eV_per_atom": -0.854, "structure_is_by_analogy": true}], "energy_above_that_mixture_meV_per_atom": -49}, "structure": {"cell": {"a": 6.708, "b": 4.243, "c": 7.716}, "sites": [["Er", "4c", 0.0294, 0.25, 0.186], ["Rh", "4c", 0.2658, 0.25, 0.8853], ["Ga", "4c", 0.1506, 0.25, 0.5661]], "relaxed_in": "r²SCAN", "before_relaxation": {"source": "a calculated one from the Materials Project", "space_group": "Pnma", "cell": {"a": 6.716, "b": 4.256, "c": 7.704}, "sites": [["Er", "4c", 0.028, 0.25, 0.1864], ["Rh", "4c", 0.266, 0.25, 0.8855], ["Ga", "4c", 0.1514, 0.25, 0.5662]]}}, "notes_on_the_results": {"notes": ["Learned potentials relaxed some other structures of this formula and put them higher, and DFT didn't calculate them, so one may still be lower. The nearest is in space group P-62m, and is estimated to lie about 25 meV per atom higher.", "The relaxed crystal is itself among the listed phases, one from the Materials Project, and the Materials Project or the COD lists a sample in its space group.", "No lower state came from starting with parallel or opposed spins."]}, "run_times": {"relaxation_and_ground_state": ["Our DFT code, r²SCAN single point, 8 runs (12 atoms): from 14 s (192 k-points, light settings) to 38 s (144 k-points, spin-polarised, light settings) on 4 vCPUs (AMD EPYC), summing to 3.1 min.", "Our DFT code, r²SCAN single point, 4 runs: from 12 s (12 atoms, 420 k-points) to 34 s (24 atoms, 96 k-points, spin-polarised, light settings) on 16 vCPUs (AMD EPYC), summing to 78 s.", "Our DFT code, r²SCAN relaxation (12 atoms, 168 k-points, 6 steps): 13 s on 16 vCPUs (AMD EPYC).", "Our DFT code, r²SCAN single point with band energies (12 atoms, 224 k-points, bands at 198 k-points): 15 s on 16 vCPUs (AMD EPYC).", "Together these used 41 vCPU-minutes."]}}